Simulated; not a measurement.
{"property": "XPS core-level shifts at a defect", "host": "wurtzite ZnO", "formula": "ZnO", "space_group": "P6_3mc", "defect": "Cu on a site of Zn next to Ga on a site of Zn", "symbol": "Cu_Zn–Ga_Zn(0)", "charge": 0, "series": ["Core-level shifts of Ga in wurtzite ZnO", "Core-level shifts of the host's atoms around a guest on a site of Zn next to Ga on a site of Zn in wurtzite ZnO"], "method": "Every value is calculated by DFT, and not measured, in the plane-wave PAW program VASP 6.6.1. The cell has 140 sites, on a lattice from r²SCAN in our DFT code, with one mean-value k-point, a cutoff of 410 eV, a finer grid for the density than usual and the PAW files Cu, Ga_d_GW, O and Zn. The start is the lowest state of this charge in an earlier search of many sites, shapes and spins, in r²SCAN and HSE06. Its relaxation is in the meta-GGA r²SCAN, as a closed shell. That state's bonds, charges and core levels are used to choose at most three atoms, within 5.5 Å of the defect. On that structure, r²SCAN, the screened hybrid HSE06 and the GGA PBEsol give each one's binding energy as the difference of two total energies (ΔSCF), without and with a whole core hole. Its electron leaves the cell, the valence electrons relax, and the atoms and the other core electrons are held. The hole has no spin, and there is no spin–orbit coupling. Such an energy holds a constant of the PAW file, so only its shift is given, from a reference in the same supercell. Our own code aligns each cell with the perfect one by its far atoms' core levels, and takes out the potential of a charged defect's images, as Kumagai and Oba's point charges (Phys. Rev. B 89, 195205) in the crystal's calculated static permittivity. Bader charges are from critic2, with the smooth valence density summed in the whole density's basins, so they can differ from all-electron ones. The warm-ups start from neutral atoms' density, which in a charged cell draws a harmless warning from VASP's mixer (BRMIX).", "definitions": "A positive shift is to a higher binding energy. It's that between two peaks of one sample, with one Fermi level, in the limit of few defects. A defect that moves the Fermi level also moves all the peaks together, which isn't counted. A charged defect's own potential is counted, with no screening by free carriers or by a nearby defect of the other sign. The initial-state part is from the Kohn–Sham core level in the ground state, and the screening part is the rest, which is negative where the electrons screen the hole better than at the reference. The final state is the one that an SCF with a closed shell reached, and there are no satellites, widths or intensities. Few atoms lie beside a dilute defect, so a shift doesn't show that its peak could be seen. A small v is a vacancy.", "lab_check": "This method missed its lab check, whose mark was a mean miss of 25%. On 36 shifts of a host's atom with one or two known bonds changed, r²SCAN's mean miss was 0.63 eV, or 56% of the measured shifts' mean size (59% in HSE06 and 52% in PBEsol). Of the 34 that were measured at 0.3 eV or more, it gave 33 the right sign and 1 almost no shift, but it gave the smaller shift of Si–H in silicon the wrong sign. All are lines of O, C, Si, Ge or As, so no metal's line was checked, and none was measured at a lone defect in a bulk crystal. They are of the same bond at a surface, at an interface or in a film, where its strain, screening and charge differ. Our shift was too large in 13 of the 14 where our defect was charged (mostly O–H), and too small in 15 of the 22 where it was neutral. On 6 shifts between two forms of a guest, mostly in heavily doped or implanted samples, r²SCAN's mean miss was 2.55 eV (89%), with every sign right. Most of that miss is from two shifts in SiO₂ between forms of opposite charge, which it made about 2.5 times too large.", "known_error": "In our tests in r²SCAN, a cell about twice as large moved 35 shifts at 16 charged defects by a mean 0.02 eV (1.5% of their mean size) and at most 0.08, and 12 shifts at 6 neutral ones by a mean 0.04 eV (6%) and at most 0.15, at a deep defect in silicon. A cutoff of 600 eV with harder PAW files for the light elements moved 20 shifts by a mean 0.01 eV (0.7%). Like atoms' core levels in the perfect cells differ by up to 0.04 eV, and mostly by under 0.01, so a shift of under 0.1 eV means little. Searching 61 defects again, with three times the random moves, found a lower state at 7 of their 183 stable charges (4%).", "notes": ["Cu's own line isn't given, as no lone form of Cu was calculated as its reference."], "lines": [{"line": "Ga 2p", "atom": "Ga2", "which": "the defect's own Ga", "neighbours_in_r²SCAN": "4 O at 1.83 to 1.89 Å", "Bader_charge_in_r²SCAN_e": 1.85, "against": "the line of Ga_Zn(+1) in the same crystal", "shift_eV": {"r²SCAN": -0.6, "HSE06": -0.63, "PBEsol": -0.56}, "agreement_between_methods": "The three methods agree on the sign. They span 0.07 eV, or 12% of their mean size.", "parts_in_r²SCAN_eV": {"initial_state": -0.57, "screening": -0.03}, "alignment_and_images_included_in_r²SCAN_eV": -0.34, "reference_sites_in_r²SCAN": [{"neighbours": "4 O at 1.87 to 1.88 Å", "Bader_charge_e": 1.86}]}, {"line": "O 1s", "atom": "O3", "which": "the O whose bonds the defect changes most, or one of several such, which is on or near a site of its own, 1.8 Å from the nearest part of the defect", "neighbours_in_r²SCAN": "1 Ga at 1.83 Å, 2 Zn at 1.97 Å and 1 Cu at 2.38 Å", "Bader_charge_in_r²SCAN_e": -1.27, "against": "the line of O in the perfect crystal", "shift_eV": {"r²SCAN": 0.01, "HSE06": -0.02, "PBEsol": 0.02}, "agreement_between_methods": "The three methods agree that it's within 0.1 eV of zero. They span 0.04 eV.", "parts_in_r²SCAN_eV": {"initial_state": 0.02, "screening": -0.01}, "alignment_and_images_included_in_r²SCAN_eV": 0.07, "reference_sites_in_r²SCAN": [{"neighbours": "4 Zn at 1.97 to 1.98 Å", "Bader_charge_e": -1.27}]}, {"line": "O 1s", "atom": "O5", "which": "of the O at and around the defect, the one with the largest initial-state shift, which is on or near a site of its own, 1.9 Å from the nearest part of the defect", "neighbours_in_r²SCAN": "1 Ga at 1.88 Å and 3 Zn at 2.01 to 2.03 Å", "Bader_charge_in_r²SCAN_e": -1.29, "against": "the line of O in the perfect crystal", "shift_eV": {"r²SCAN": 0.62, "HSE06": 0.66, "PBEsol": 0.57}, "agreement_between_methods": "The three methods agree on the sign. They span 0.09 eV, or 15% of their mean size.", "parts_in_r²SCAN_eV": {"initial_state": 0.58, "screening": 0.04}, "alignment_and_images_included_in_r²SCAN_eV": 0.07, "reference_sites_in_r²SCAN": [{"neighbours": "4 Zn at 1.97 to 1.98 Å", "Bader_charge_e": -1.27}]}], "structure_in_r²SCAN": {"shape": "One Cu lies 0.43 Å from a 4-fold site of Zn, with 4 O at 1.92 to 2.38 Å. One Ga lies on a 4-fold site of Zn, with 4 O at 1.83 to 1.89 Å. Those two atoms are 3.56 Å apart.", "largest_force_eV_per_Å": 0.03, "triplet_above_the_closed_shell_at_this_structure_and_k_point_eV": 1.04, "nearest_and_most_shifted_atoms": {"columns": "atom, x, y and z (Å from the defect's middle), Bader charge (e), and initial-state shift (eV; Ga 2p, O 1s and Zn 2p) from its own site in the perfect crystal, or for one of the defect's own atoms from its reference", "rows": ["Cu1 -1.775 -0.061 0.127 +0.71 –", "Ga2 1.775 0.061 -0.127 +1.85 -0.57", "O3 0.305 -0.855 -0.726 -1.27 +0.02", "O4 1.807 1.840 -0.715 -1.29 +0.56", "O5 1.817 0.074 1.754 -1.29 +0.58", "O6 3.347 -0.808 -0.705 -1.29 +0.57", "O7 -3.165 -0.944 -0.857 -1.24 -0.20", "O8 -1.381 0.108 2.015 -1.25 -0.15", "O9 -1.439 1.920 -0.737 -1.25 -0.50", "Zn10 -3.038 -0.857 2.485 +1.26 -0.03", "Zn11 -4.661 0.071 -0.115 +1.27 -0.10", "Zn12 -3.054 -2.738 -0.104 +1.27 -0.10", "Zn13 -1.427 1.980 2.505 +1.27 -0.12", "Zn14 -3.033 2.827 -0.109 +1.27 -0.17", "Zn15 0.145 -0.851 -2.692 +1.28 +0.00", "Zn16 0.193 -0.882 2.500 +1.28 +0.08", "Zn17 3.437 -0.870 2.489 +1.27 +0.22", "Zn18 3.392 -2.743 -0.114 +1.27 +0.22", "Zn19 3.428 2.881 -0.118 +1.27 +0.21", "Zn20 5.052 0.085 -0.115 +1.27 +0.21"]}, "references": {"Ga_Zn(+1)": "One Ga lies on a 4-fold site of Zn, with 4 O at 1.87 to 1.88 Å."}, "primitive_cell_Å": ["3.2354 0.0000 0.0000", "-1.6177 2.8020 0.0000", "0.0000 0.0000 5.2115"], "supercell_matrix": [[2, 4, -1], [1, -3, -1], [-4, -3, -1]], "nearest_image_Å": 12.4}, "run_times": ["r²SCAN relaxation in VASP, with core levels and a triplet's single point, 2 runs (140 atoms): 757 to 9,588 s each on 16 vCPUs (AMD EPYC, Intel Xeon).", "r²SCAN relaxation of the perfect cell in VASP, with core levels (140 atoms): 606 s on 16 vCPUs (AMD EPYC).", "r²SCAN single point in VASP, and its Bader charges in critic2, 3 runs (140 atoms): 355 to 1,069 s each on 16 vCPUs (AMD EPYC).", "r²SCAN single points without a core hole and with each, in VASP, from a semilocal warm-up, 3 runs (140 atoms): 531 to 3,283 s each on 16 vCPUs (AMD EPYC, Intel Xeon).", "HSE06 single point without a core hole, in VASP, from a semilocal warm-up, 3 runs (140 atoms): 999 to 2,213 s each on 16 vCPUs (AMD EPYC, Intel Xeon).", "HSE06 single point with a core hole, in VASP, from a semilocal warm-up, 5 runs (140 atoms): 1,401 to 4,300 s each on 16 vCPUs (AMD EPYC, Intel Xeon).", "PBEsol single points without a core hole and with each, in VASP, from a semilocal warm-up, 3 runs (140 atoms): 320 to 1,207 s each on 16 vCPUs (AMD EPYC, Intel Xeon).", "PBEsol single point without a core hole, in VASP, from a semilocal warm-up (140 atoms): 241 s on 16 vCPUs (AMD EPYC)."]}